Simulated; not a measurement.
{"title": "Diffusion of W through Ni₃Si, by Ni vacancies", "series": ["Guests in Ni₃Si, on the Ni site", "W in silicides, on a metal's site"], "method": "Plane-wave PAW DFT in our DFT code, in a neutral periodic cell of the ideal crystal, of fixed size, at 0 K, with no zero-point energy or spin–orbit coupling. The learned potential PET-MAD-S 1.6 proposed starting structures, and gives none of the values. r²SCAN relaxed them with quicker settings: a 2×2×2 k-mesh, a smearing of 0.2 eV, coarser grids, larger cores for a host's late metals, and plane waves that fade out around 390 eV. r²SCAN's energies are single points at those structures, on a 7×7×7 mesh (interpolated from a coarser one) with that cutoff at 510 eV and a search for lower electronic and magnetic states, and are extrapolated from a smearing of 0.1 eV to none. PBEsol, RPBE and optB86b-vdW gave single points on the coarse mesh, with spin only where r²SCAN has moments and with those structures stretched to each one's own lattice, and take r²SCAN's correction for the mesh.", "search": "The potential found 8 forms and tried 44 paths between them. r²SCAN then made 11 relaxations, screened the saddles that could matter by single points, and made 5 climbing-image elastic bands, from bent starts. No saddle's vibrations were calculated. The search allows one vacancy, within 4.5 Å of the guest, and at most one host atom on a wrong site, so it leaves out clusters of vacancies. This is diffusion through the perfect lattice, while in a real film grain boundaries are often much faster.", "definitions": "The migration barrier is the highest saddle of the lowest path found on which the guest can travel without end, over the defect's lowest form. The pair has to travel as a whole, so the vacancy must also get round the guest, or leave it and come back. A binding energy is positive where the two attract. The activation energies are the highest saddle over the lone guest on its site, with and without the cost of making the vacancy, and hold at low temperature while few guests are paired. But where a vacancy costs less than the binding energy, most guests on these sites are paired in equilibrium, so the one with equilibrium vacancies counts from the pair, and equals the migration barrier. Clusters aren't allowed for. A guest that prefers another sort of site has to pay that difference too. A removed host atom goes to a reservoir at either of two limits. Each is where the host meets that pure element (face-centred cubic Ni; diamond-cubic Si) or, if that comes first, where the other element's vacancies cost nothing. Each method has its own limits, which are named as in r²SCAN. These are outer bounds, which ignore antisites, the host's other compounds and any that the guest would form. A relaxation volume is by how much the defect would swell a free crystal, and directions are on the conventional cell's three axes.", "known_errors": "Against measurements, the main method's activation energies with equilibrium vacancies, taken at a pure element's chemical potential or midway between the two and not at these records' narrower limits, were 51% off on average (2.25 eV, and at worst 101% too high, for Mo in MoSi₂) for 10 cases in TiC, ZrC, NbC, NiAl, MoSi₂, TiSi₂, CoSi₂ and TiN, and 9 were too high. That misses our mark for the values. The other functionals erred alike. The cell's size and the search's limits explain a part. The rest, which wasn't tested, is probably that real samples are off stoichiometry, and diffuse by clusters of defects or along boundaries. So diffusion in a real film may be many decades faster. The barrier wasn't checked apart from the other terms. In tests, a final mesh 1.6 times as dense moved 9 barriers by 0.01 eV on average (0.4% of their size, and 0.03 eV at most), and 21 vacancies' formation energies by 0.03 eV on average (1.4% of their size, and 0.13 eV at most). Cells of twice the size moved 14 barriers by 0.09 eV on average (3.0% of their size, and 0.39 eV at most), and 12 vacancies' formation energies by 0.07 eV on average (2.3% of their size, and 0.29 eV at most). VASP in our DFT code's place moved 7 barriers by 0.01 eV on average (0.3% of their size, and 0.02 eV at most), and 4 vacancies' formation energies by 0.01 eV on average (0.3% of their size, and 0.02 eV at most). The search can miss a lower path or form. Of 53 routes that a test searched again, twice as hard and with other potentials, 4 ended with a saddle or a resting form over 0.1 eV lower, and 2 with one that much higher, by up to 23% of the barrier. Binding energies are less sure in proportion. The denser mesh moved 7 of them by 0.03 eV on average (9% of their size, and 0.06 eV at most), and the larger cells moved 10 by 0.04 eV (10%, and 0.14 eV at most).", "doubts": ["Some of these results are doubtful; see the notes after them."], "host": {"name": "Ni₃Si", "structure": "Cu₃Au type", "space_group": "Pm-3m (221)", "r²SCAN lattice constants, Å": [3.464, 3.464, 3.464], "r²SCAN bulk modulus, GPa": 240, "supercell": "108 sites, at least 10.39 Å from their images", "formation energy, eV per atom": {"r²SCAN": -0.43, "PBEsol": -0.53, "RPBE": -0.43, "optB86b-vdW": -0.45}, "r²SCAN mean Bader charges, e": {"Ni": -0.16, "Si": 0.47}, "r²SCAN chemical potentials, in eV from the pure elements'": {"Ni-rich": {"Ni": 0.0, "Si": -1.74}, "Si-rich": {"Ni": -0.58, "Si": 0.0}}}, "values": {"migration barrier, eV": {"r²SCAN": 1.01, "PBEsol": 0.97, "RPBE": 0.82, "optB86b-vdW": 0.88}, "vacancy's formation energy, eV": {"against pure Ni": {"r²SCAN": 1.57, "PBEsol": 1.7, "RPBE": 1.43, "optB86b-vdW": 1.56}, "Ni-rich": {"r²SCAN": 1.57, "PBEsol": 1.7, "RPBE": 1.43, "optB86b-vdW": 1.56}, "Si-rich": {"r²SCAN": 0.99, "PBEsol": 1.0, "RPBE": 0.86, "optB86b-vdW": 0.96}}, "activation energy with equilibrium vacancies, eV": {"Ni-rich": {"r²SCAN": 2.33, "PBEsol": 2.45, "RPBE": 2.07, "optB86b-vdW": 2.23}, "Si-rich": {"r²SCAN": 1.75, "PBEsol": 1.75, "RPBE": 1.5, "optB86b-vdW": 1.63}}, "binding energy of the lowest pair, eV": {"r²SCAN": 0.25, "PBEsol": 0.22, "RPBE": 0.18, "optB86b-vdW": 0.2}, "activation energy at a fixed concentration of vacancies, eV": {"r²SCAN": 0.76, "PBEsol": 0.75, "RPBE": 0.64, "optB86b-vdW": 0.67}, "r²SCAN binding energy of a pair 4.24 Å apart, partly with the quicker settings, eV": 0.04, "the path's highest hop that moves the guest": {"in which": "the guest moves 1.97 Å", "its top over the lowest pair, eV": {"r²SCAN": 0.84, "PBEsol": 0.75, "RPBE": 0.73, "optB86b-vdW": 0.71}}, "directions": "That barrier is for travel in all three dimensions.", "agreement": "r²SCAN, PBEsol, RPBE and optB86b-vdW put the migration barrier from 0.82 to 1.01 eV, a spread of 19% of r²SCAN's value."}, "rates": {"about": "Each is log₁₀ of a rate in s⁻¹, as ν exp(−E/kT) with that functional's energy. ν is 4.2 THz, the frequency in a sine-shaped well of the limiting hop's r²SCAN height, length and mass. That leaves out the entropy and the number of equivalent hops, which can add two or more decades, and an error of 0.1 eV is 0.75 decades at 400 °C.", "one pair's passages over the highest saddle": {"100 °C": {"r²SCAN": -1.1, "PBEsol": -0.5, "RPBE": 1.6, "optB86b-vdW": 0.8}, "400 °C": {"r²SCAN": 5.0, "PBEsol": 5.4, "RPBE": 6.5, "optB86b-vdW": 6.1}, "800 °C": {"r²SCAN": 7.9, "PBEsol": 8.1, "RPBE": 8.8, "optB86b-vdW": 8.5}}}, "the lowest form, in r²SCAN": {"form": "The guest is on a site of Ni, 0.25 Å from its centre. Empty site: Ni (2.2 Å from the guest).", "guest's nearest atoms' distances, Å": {"Ni": [2.44, 2.44, 2.52, 2.52, 2.57, 2.57, 2.62, 3.02], "Si": [2.5, 2.5, 2.67, 2.67]}, "guest's Bader charge, e": 0.61, "guest's Bader volume, Å³": 14.3, "guest's moment, μB": 0.0, "relaxation volume, Å³": 3.7, "atoms around the guest (x y z from it, Å)": "Ni -1.80 0.20 1.63; Ni 1.80 0.20 1.63; Si -1.90 -1.63 -0.15; Si 1.90 -1.63 -0.15; Ni 0.00 -1.54 -1.99; Ni 0.00 1.93 1.62; Ni -1.74 0.19 -1.88; Ni 1.74 0.19 -1.88; Ni 0.00 1.91 -1.78; Si -1.78 1.99 -0.12; Si 1.78 1.99 -0.12; Ni 0.00 -3.02 -0.09; Ni 0.00 0.10 3.27; Ni -3.45 0.22 -0.14; Ni 3.45 0.22 -0.14"}, "the highest saddle, in r²SCAN": {"on a hop in which": "an atom of Ni moves 2.2 Å", "that atom's nearest atoms' distances, Å": {"Si": [2.26, 2.26], "Ni": [2.32, 2.32, 2.59, 2.68, 2.82], "W": [2.43]}, "guest's nearest atoms' distances, Å": {"Ni": [2.42, 2.42, 2.43, 2.46, 2.48, 2.53, 2.53, 2.56], "Si": [2.62, 2.62, 2.64, 2.64]}, "guest's Bader charge, e": 0.72, "guest's Bader volume, Å³": 13.3, "guest's moment, μB": 0.0, "relaxation volume, Å³": 6.2, "atoms around the guest (x y z from it, Å)": "Ni -1.78 0.06 1.64; Ni 1.78 0.06 1.64; Ni 0.00 -2.31 0.75; Ni 0.00 -1.71 -1.77; Ni 0.00 1.83 1.66; Ni -1.75 0.08 -1.82; Ni 1.75 0.08 -1.82; Ni 0.00 1.82 -1.81; Si 1.98 -1.71 -0.14; Si -1.98 -1.71 -0.15; Si -1.81 1.92 -0.10; Si 1.81 1.92 -0.10; Ni 0.00 -0.03 3.30; Ni 3.48 0.10 -0.11; Ni -3.48 0.10 -0.11"}, "path": {"about": "Energies here are r²SCAN's with the quicker settings, over form A, which is the lowest with the final ones. These hops can be repeated without end, and each round advances the guest by 2.0 Å along [1 1 -1] on average.", "forms": {"A": {"energy, eV": 0.0, "form": "The guest is on a site of Ni, 0.25 Å from its centre. Empty site: Ni (2.2 Å from the guest)."}, "B": {"energy, eV": 0.17, "form": "The guest is on a site of Ni, 0.01 Å from its centre. Empty site: Ni (3.5 Å from the guest)."}, "C": {"energy, eV": 0.11, "form": "The guest is on a site of Ni, 0.03 Å from its centre. Empty site: Ni (3.4 Å from the guest)."}}, "hops": [{"from": "A", "to": "B", "in which": "an atom of Ni moves 2.2 Å", "top, eV": 1.03}, {"from": "B", "to": "A", "in which": "an atom of Ni moves 2.2 Å", "top, eV": 1.03}, {"from": "A", "to": "C", "in which": "an atom of Ni moves 2.27 Å", "top, eV": 0.94}, {"from": "C", "to": "A", "in which": "an atom of Ni moves 2.27 Å", "top, eV": 0.94}, {"from": "A", "to": "A", "in which": "the guest moves 1.97 Å", "top, eV": 0.9}]}, "notes_on_the_results": {"doubts": ["A host atom's hop limits the path, and atoms can take wrong sites well under its top. Cycles with two host atoms on wrong sites weren't tried, so the barrier is an upper bound."]}, "run_times": ["r²SCAN relaxation of the perfect supercell, in our DFT code (108 atoms): 38 s on 16 vCPUs (AMD EPYC).", "r²SCAN single points at the full cutoff, on the fine mesh with a search for lower electronic states, and on the coarse mesh, in our DFT code, 7 runs (107 to 108 atoms): 42 to 103 s each on one H100.", "single points in PBEsol, RPBE, optB86b-vdW, in our DFT code, 4 runs (107 to 108 atoms): 18 to 32 s each on one H100.", "relaxations of a reference crystal or molecule in each functional, in our DFT code, 8 runs (1 to 8 atoms): 6 to 20 s each on 8 vCPUs (AMD EPYC).", "a search for forms and paths with the learned potential PET-MAD-S 1.6, which only proposes structures (107 atoms): 799 s on 8 vCPUs (AMD EPYC).", "a stretch of the search for the lowest path, which is many r²SCAN relaxations and elastic bands, in our DFT code (107 atoms): 110 s on one H100.", "a search for single sites' forms with the learned potential PET-MAD-S 1.6, which only proposes structures, 2 runs (107 to 108 atoms): 80 to 270 s each on 4 vCPUs (Intel Xeon).", "r²SCAN relaxations of one site, in our DFT code, 2 runs (107 to 108 atoms): 102 to 131 s each on 8 vCPUs (AMD EPYC, AMD EPYC 9755)."]}